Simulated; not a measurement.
{"molecule": "CF3CH2CH3", "what": "How 1,1,1-trifluoropropane ionises, takes up an electron and breaks into ions, in the gas", "formula": "C3H5F3", "smiles": "CCC(F)(F)F", "about": "Each species is calculated as one molecule in vacuum, in its lowest form found. Molecules are chosen to fill series, and some have never been made.", "series": ["The ions of fluoropropanes, in the gas", "Ions by the loss of CH3 from fluoropropanes, in the gas", "Ions by the loss of F from fluoropropanes, in the gas", "Ions by the loss of H from fluoropropanes, in the gas"], "method": {"program": "PySCF 2.15.1, with density fitting. Our own code converges most of its orbitals, by direct minimisation, moves the atoms, and does some of its sums in a faster order.", "structures": "Relaxed in ωB97X-D3(BJ) and def2-TZVP (def2-SVP on C and H past 12 atoms), with core potentials beyond Kr, and with diffuse s and p functions for an anion. Differences of its forces gave the harmonic vibrations. Hirshfeld's charges and spins rest on spherical, spin-restricted Hartree–Fock atoms in their ground configurations, with fractional fillings.", "search": "A neutral's shapes, conformers and spins were searched with the learned potential OrbMol-v2, and then with DFT. Each ion was relaxed in its likely spins, first in def2-SVP, from the neutral's structure, from forms that the potential proposed and, with up to 8 atoms, from stretched and bent ones. It's the lowest form that any start reached, even if its bonds changed. Other isomers weren't searched for, and may lie lower.", "energies": "Differences of single points on those structures, with all electrons and scalar relativity (X2C), in x2c-TZVPPall with diffuse s, p and d functions (on H, x2c-TZVPall with a diffuse s). Each electronic state is the lowest found in ωB97X-D3(BJ), and the other methods start from it. Open shells are unrestricted, and so is a singlet where that was found to lower it. The main method is ωB97M-V, whose VV10 term is added after convergence, and B2GP-PLYP is a double hybrid. Each species has the spin that is lowest in ωB97M-V, unless all three other functionals put another lower. PBE0, and r²SCAN more so, tend to spread a hole or an extra electron too widely, which makes such ions too stable. An anion counts only if it holds its electron, in ωB97M-V and at its own structure, since the energy of one that doesn't depends on the basis.", "CCSD(T)": "On BHandHLYP's determinant of the same state, in x2c-QZVPPall with diffuse s to f functions (on H, x2c-TZVPPall with diffuse s and p). The empty orbitals are cut to the natural ones with fillings over about 10⁻⁴, and MP2 adds the rest. The valence is correlated, with the outer core of groups 1 to 12 and the filled d shell of groups 13 and 14. It isn't extrapolated to a complete basis.", "shared_terms": "Every method's value includes the same spin–orbit shift, from two-component X2C with Boettger's screening, in a split-valence basis, with 30% exact and 70% non-collinear Slater exchange, whose spin part is scaled where a transition metal's spin would otherwise change. In tests that scaling itself lowered a state by up to 0.14 eV (2% of an ionisation energy), and which states had it isn't recorded. The shift can also miss much of a degenerate level's lowering, which matters most in small radicals of heavy metals. Adiabatic values and thresholds are for 0 K, with the same unscaled zero-point energies. Vertical ones have none. An affinity is positive where the anion lies below the neutral.", "neutrals_whose_search_was_refined_in_PBE0-D3(BJ)_in_dft": ["CH3", "CF3", "C2H5"]}, "checks_against_measurements": ["On 58 measured vertical ionisation energies of main-group molecules (all closed-shell, and mostly halides, hydrides and organics), ωB97M-V is off by a mean of 0.14 eV (1.3%), which passes the limit of 3% that was set beforehand, as do its trends. Its mean signed error is -0.7%, and its largest is 0.64 eV. Its differences between related molecules are 8% off, and 123 of the 123 that are clearly not zero have the right sign. The other methods' mean errors are PBE0-D3(BJ) 2.6% on 58, r²SCAN-D4 3.9% on 58, B2GP-PLYP-D3(BJ) 1.5% on 58, CCSD(T) 0.8% on 57.", "On 34 measured adiabatic ionisation energies of main-group molecules (mostly small hydrides, halides and alkyls, and none of Ga, In, Sn or Zn), ωB97M-V is off by a mean of 0.16 eV (1.6%), which passes the limit of 3% that was set beforehand, as do its trends. Its mean signed error is -1.5%, and its largest is 0.49 eV. Its differences between related molecules are 6% off, and 62 of the 63 that are clearly not zero have the right sign. The other methods' mean errors are PBE0-D3(BJ) 2.0% on 52, r²SCAN-D4 2.6% on 52, B2GP-PLYP-D3(BJ) 1.4% on 52, CCSD(T) 0.7% on 52. Cases that ωB97M-V was probably fitted to don't count for it.", "On 16 measured thresholds of dissociative ionisation (of halomethanes, three hydrides and three carbonyls), ωB97M-V is off by a mean of 0.25 eV (2.1%), which passes the limit of 3% that was set beforehand, as do its trends. Its mean signed error is -2.1%, and its largest is 0.86 eV. Its differences between related molecules are 8% off, and 20 of the 21 that are clearly not zero have the right sign. The other methods' mean errors are PBE0-D3(BJ) 0.8% on 16, r²SCAN-D4 2.1% on 16, B2GP-PLYP-D3(BJ) 4.0% on 16, CCSD(T) 1.0% on 14.", "Vertical affinities and the other thresholds have no check of their own."], "check_of_the_search": "120 of these molecules, of up to 25 atoms, were drawn at random and calculated again from other starts, with twice the search. Of 63 main-group ones, 59 kept their ionisation energies and adiabatic affinity within 0.05 eV (about 0.5% of an ionisation energy), and in 1 a value changed by over 0.2 eV or only one search found the ion. Of 57 with a transition metal, 54 kept their ionisation energies and adiabatic affinity within 0.05 eV (about 0.5% of an ionisation energy), and in none a value changed by over 0.2 eV or only one search found the ion.", "check_in_a_second_code": "Psi4 1.11 repeated ωB97M-V's single points for 56 small molecules drawn at random, from its own first guess and with no search for the electronic state. Of 99 adiabatic ionisation energies and affinities, 88 agree within 0.02 eV (about 0.2% of an ionisation energy, or 1% of an affinity), and 9 differ by over 0.1 eV. In 8 of those Psi4's total energies are the higher, as they would be if it stopped in a higher state. The median difference is 0.3 meV. ", "ionisation": {"vertical_ionisation_energy": {"eV": {"ωB97M-V": 12.85, "PBE0-D3(BJ)": 12.56, "r²SCAN-D4": 12.19, "B2GP-PLYP-D3(BJ)": 12.96, "CCSD(T)": 13.2}, "agreement": "They agree on its sign, and span 1.01 eV (8% of ωB97M-V's).", "of_which_eV": {"spin–orbit": 0.0}}, "adiabatic_ionisation_energy": {"eV": {"ωB97M-V": 11.51, "PBE0-D3(BJ)": 11.34, "r²SCAN-D4": 11.13, "B2GP-PLYP-D3(BJ)": 11.58, "CCSD(T)": 11.74}, "agreement": "They agree on its sign, and span 0.61 eV (5% of ωB97M-V's).", "of_which_eV": {"zero-point": -0.11, "spin–orbit": 0.0}}, "the_ion's_relaxation_from_the_neutral's_structure_in_ωB97M-V_eV": -1.23, "the_orbital_that_is_emptied_in_ωB97M-V": {"percent_on": {"C 2p": 44, "F 2p": 30, "H 1s": 20}, "rms_radius_Å": 1.8, "without_that_electron_it_is_a": "doublet"}}, "attachment": {"notes": ["At the neutral's structure, CF3CH2CH3⁻ isn't bound in these calculations, so no vertical affinity is given.", "No form of CF3CH2CH3⁻ was found that holds its electron and lies less than 1 eV above CF3CH2CH3, in ωB97X-D3(BJ) and without zero-point energy."]}, "breaking": {"a_threshold_is": "The least energy that an electron has to bring, for two parts at rest in their lowest forms. An ion can appear later than that, since no barrier or rate of breaking is calculated, and attachment happens only at the molecule's resonances, which aren't calculated either. A negative threshold means that the step gives out energy. To break a bond into neutrals or an ion pair, an electron usually has to excite the molecule first, which can take several eV more than the energy given. Only the breaks that are listed were calculated, and another, such as one within a ligand or the loss of H2 or HX, may need less.", "breaks": [{"parts": [{"species": "CF3CH2", "name": "2,2,2-trifluoroethyl radical", "spins": {"CF3CH2": "doublet", "CF3CH2⁺": "singlet", "CF3CH2⁻": "singlet"}, "in_ωB97M-V_eV": {"adiabatic ionisation energy, to CF3CH2⁺ (rearranged)": 8.87, "adiabatic electron affinity": 1.49}, "notes": ["CF3CH2⁺ has 1 stretched or broken C–F bond (2.32 Å) and 1 new C–F contact at a bonding distance (1.34 Å)."]}, {"species": "CH3", "name": "methyl radical", "spins": {"CH3": "doublet", "CH3⁺": "singlet", "CH3⁻": "singlet"}, "in_ωB97M-V_eV": {"adiabatic ionisation energy": 9.74, "adiabatic electron affinity": 0.05}}], "thresholds": [{"bond dissociation energy at 0 K": "CF3CH2CH3 → CF3CH2 + CH3", "eV": {"ωB97M-V": 4.0, "PBE0-D3(BJ)": 3.88, "r²SCAN-D4": 3.6, "B2GP-PLYP-D3(BJ)": 3.88, "CCSD(T)": 3.97}, "agreement": "They agree on its sign, and span 0.40 eV (10% of ωB97M-V's).", "of_which_eV": {"zero-point": -0.38, "spin–orbit": 0.0}}, {"dissociative ionisation": "e⁻ + CF3CH2CH3 → CF3CH2⁺ (rearranged) + CH3 + 2 e⁻", "eV": {"ωB97M-V": 12.87, "PBE0-D3(BJ)": 12.82, "r²SCAN-D4": 12.64, "B2GP-PLYP-D3(BJ)": 12.86, "CCSD(T)": 13.0}, "agreement": "They agree on its sign, and span 0.36 eV (3% of ωB97M-V's).", "of_which_eV": {"zero-point": -0.27, "spin–orbit": 0.0}, "dissociation_energy_of_CF3CH2CH3⁺_into_these_in_ωB97M-V_eV": 1.36}, {"dissociative ionisation": "e⁻ + CF3CH2CH3 → CF3CH2 + CH3⁺ + 2 e⁻", "eV": {"ωB97M-V": 13.74, "PBE0-D3(BJ)": 13.87, "r²SCAN-D4": 13.75, "B2GP-PLYP-D3(BJ)": 13.65, "CCSD(T)": 13.78}, "agreement": "They agree on its sign, and span 0.22 eV (2% of ωB97M-V's).", "of_which_eV": {"zero-point": -0.34, "spin–orbit": 0.0}, "dissociation_energy_of_CF3CH2CH3⁺_into_these_in_ωB97M-V_eV": 2.23}, {"dissociative attachment": "e⁻ + CF3CH2CH3 → CF3CH2⁻ + CH3", "eV": {"ωB97M-V": 2.52, "PBE0-D3(BJ)": 2.56, "r²SCAN-D4": 2.3, "B2GP-PLYP-D3(BJ)": 2.5, "CCSD(T)": 2.55}, "agreement": "They agree on its sign, and span 0.26 eV (10% of ωB97M-V's).", "of_which_eV": {"zero-point": -0.42, "spin–orbit": 0.0}}, {"dissociative attachment": "e⁻ + CF3CH2CH3 → CF3CH2 + CH3⁻", "eV": {"ωB97M-V": 3.95, "PBE0-D3(BJ)": 3.95, "r²SCAN-D4": 3.73, "B2GP-PLYP-D3(BJ)": 3.92, "CCSD(T)": 3.92}, "agreement": "They agree on its sign, and span 0.22 eV (6% of ωB97M-V's).", "of_which_eV": {"zero-point": -0.41, "spin–orbit": 0.0}}, {"ion pair": "e⁻ + CF3CH2CH3 → CF3CH2⁻ + CH3⁺ + e⁻", "eV": {"ωB97M-V": 12.25, "PBE0-D3(BJ)": 12.55, "r²SCAN-D4": 12.45, "B2GP-PLYP-D3(BJ)": 12.27, "CCSD(T)": 12.36}, "agreement": "They agree on its sign, and span 0.30 eV (2% of ωB97M-V's).", "of_which_eV": {"zero-point": -0.37, "spin–orbit": 0.0}}]}, {"parts": [{"species": "CH3CH2CF2", "spins": {"CH3CH2CF2": "doublet"}, "notes": ["Its ions weren't calculated here."]}, {"species": "F", "name": "fluorine atom", "spins": {"F": "doublet", "F⁺": "triplet", "F⁻": "singlet"}, "in_ωB97M-V_eV": {"adiabatic ionisation energy": 17.43, "adiabatic electron affinity": 3.34}}], "thresholds": [{"bond dissociation energy at 0 K": "CF3CH2CH3 → CH3CH2CF2 + F", "eV": {"ωB97M-V": 5.49, "PBE0-D3(BJ)": 5.28, "r²SCAN-D4": 5.3, "B2GP-PLYP-D3(BJ)": 5.34, "CCSD(T)": 5.46}, "agreement": "They agree on its sign, and span 0.21 eV (4% of ωB97M-V's).", "of_which_eV": {"zero-point": -0.14, "spin–orbit": 0.0}}, {"dissociative ionisation": "e⁻ + CF3CH2CH3 → CH3CH2CF2 + F⁺ + 2 e⁻", "eV": {"ωB97M-V": 22.92, "PBE0-D3(BJ)": 22.71, "r²SCAN-D4": 22.82, "B2GP-PLYP-D3(BJ)": 22.71, "CCSD(T)": 22.79}, "agreement": "They agree on its sign, and span 0.21 eV (1% of ωB97M-V's).", "of_which_eV": {"zero-point": -0.14, "spin–orbit": 0.0}, "dissociation_energy_of_CF3CH2CH3⁺_into_these_in_ωB97M-V_eV": 11.41}, {"dissociative attachment": "e⁻ + CF3CH2CH3 → CH3CH2CF2 + F⁻", "eV": {"ωB97M-V": 2.15, "PBE0-D3(BJ)": 2.06, "r²SCAN-D4": 2.01, "B2GP-PLYP-D3(BJ)": 1.98, "CCSD(T)": 2.12}, "agreement": "They agree on its sign, and span 0.17 eV (8% of ωB97M-V's).", "of_which_eV": {"zero-point": -0.14, "spin–orbit": 0.0}}]}, {"parts": [{"species": "CH3CHCF3", "spins": {"CH3CHCF3": "doublet", "CH3CHCF3⁺": "singlet", "CH3CHCF3⁻": "singlet"}, "in_ωB97M-V_eV": {"adiabatic ionisation energy": 8.75, "adiabatic electron affinity": 1.16}}, {"species": "H", "name": "hydrogen atom", "spins": {"H": "doublet", "H⁺": "singlet", "H⁻": "singlet"}, "in_ωB97M-V_eV": {"adiabatic ionisation energy": 13.45, "adiabatic electron affinity": 0.76}}], "thresholds": [{"bond dissociation energy at 0 K": "CF3CH2CH3 → CH3CHCF3 + H", "eV": {"ωB97M-V": 4.27, "PBE0-D3(BJ)": 4.11, "r²SCAN-D4": 4.03, "B2GP-PLYP-D3(BJ)": 4.2, "CCSD(T)": 4.31}, "agreement": "They agree on its sign, and span 0.28 eV (7% of ωB97M-V's).", "of_which_eV": {"zero-point": -0.42, "spin–orbit": 0.0}}, {"dissociative ionisation": "e⁻ + CF3CH2CH3 → CH3CHCF3⁺ + H + 2 e⁻", "eV": {"ωB97M-V": 13.03, "PBE0-D3(BJ)": 13.0, "r²SCAN-D4": 13.03, "B2GP-PLYP-D3(BJ)": 13.06, "CCSD(T)": 13.15}, "agreement": "They agree on its sign, and span 0.15 eV (1% of ωB97M-V's).", "of_which_eV": {"zero-point": -0.41, "spin–orbit": 0.0}, "dissociation_energy_of_CF3CH2CH3⁺_into_these_in_ωB97M-V_eV": 1.52}, {"dissociative ionisation": "e⁻ + CF3CH2CH3 → CH3CHCF3 + H⁺ + 2 e⁻", "eV": {"ωB97M-V": 17.73, "PBE0-D3(BJ)": 17.74, "r²SCAN-D4": 17.64, "B2GP-PLYP-D3(BJ)": 17.78, "CCSD(T)": 17.91}, "agreement": "They agree on its sign, and span 0.27 eV (2% of ωB97M-V's).", "of_which_eV": {"zero-point": -0.42, "spin–orbit": 0.0}, "dissociation_energy_of_CF3CH2CH3⁺_into_these_in_ωB97M-V_eV": 6.21}, {"dissociative attachment": "e⁻ + CF3CH2CH3 → CH3CHCF3⁻ + H", "eV": {"ωB97M-V": 3.11, "PBE0-D3(BJ)": 3.11, "r²SCAN-D4": 3.04, "B2GP-PLYP-D3(BJ)": 3.13, "CCSD(T)": 3.19}, "agreement": "They agree on its sign, and span 0.15 eV (5% of ωB97M-V's).", "of_which_eV": {"zero-point": -0.46, "spin–orbit": 0.0}}, {"dissociative attachment": "e⁻ + CF3CH2CH3 → CH3CHCF3 + H⁻", "eV": {"ωB97M-V": 3.51, "PBE0-D3(BJ)": 3.52, "r²SCAN-D4": 3.35, "B2GP-PLYP-D3(BJ)": 3.69, "CCSD(T)": 3.59}, "agreement": "They agree on its sign, and span 0.34 eV (10% of ωB97M-V's).", "of_which_eV": {"zero-point": -0.42, "spin–orbit": 0.0}}, {"ion pair": "e⁻ + CF3CH2CH3 → CH3CHCF3⁺ + H⁻ + e⁻", "eV": {"ωB97M-V": 12.27, "PBE0-D3(BJ)": 12.42, "r²SCAN-D4": 12.36, "B2GP-PLYP-D3(BJ)": 12.55, "CCSD(T)": 12.43}, "agreement": "They agree on its sign, and span 0.28 eV (2% of ωB97M-V's).", "of_which_eV": {"zero-point": -0.41, "spin–orbit": 0.0}}]}, {"parts": [{"species": "CF3", "name": "trifluoromethyl radical", "spins": {"CF3": "doublet", "CF3⁺": "singlet", "CF3⁻": "singlet"}, "in_ωB97M-V_eV": {"adiabatic ionisation energy": 8.91, "adiabatic electron affinity": 1.84}}, {"species": "C2H5", "name": "ethyl radical", "spins": {"C2H5": "doublet", "C2H5⁺": "singlet", "C2H5⁻": "singlet"}, "in_ωB97M-V_eV": {"adiabatic ionisation energy": 7.99, "adiabatic electron affinity": -0.24}}], "thresholds": [{"bond dissociation energy at 0 K": "CF3CH2CH3 → CF3 + C2H5", "eV": {"ωB97M-V": 4.37, "PBE0-D3(BJ)": 4.12, "r²SCAN-D4": 3.93, "B2GP-PLYP-D3(BJ)": 4.21, "CCSD(T)": 4.35}, "agreement": "They agree on its sign, and span 0.44 eV (10% of ωB97M-V's).", "of_which_eV": {"zero-point": -0.27, "spin–orbit": 0.0}}, {"dissociative ionisation": "e⁻ + CF3CH2CH3 → CF3⁺ + C2H5 + 2 e⁻", "eV": {"ωB97M-V": 13.28, "PBE0-D3(BJ)": 13.2, "r²SCAN-D4": 13.05, "B2GP-PLYP-D3(BJ)": 13.28, "CCSD(T)": 13.38}, "agreement": "They agree on its sign, and span 0.33 eV (2% of ωB97M-V's).", "of_which_eV": {"zero-point": -0.2, "spin–orbit": 0.0}, "dissociation_energy_of_CF3CH2CH3⁺_into_these_in_ωB97M-V_eV": 1.77}, {"dissociative ionisation": "e⁻ + CF3CH2CH3 → CF3 + C2H5⁺ + 2 e⁻", "eV": {"ωB97M-V": 12.36, "PBE0-D3(BJ)": 12.28, "r²SCAN-D4": 12.22, "B2GP-PLYP-D3(BJ)": 12.29, "CCSD(T)": 12.44}, "agreement": "They agree on its sign, and span 0.22 eV (2% of ωB97M-V's).", "of_which_eV": {"zero-point": -0.23, "spin–orbit": 0.0}, "dissociation_energy_of_CF3CH2CH3⁺_into_these_in_ωB97M-V_eV": 0.85}, {"dissociative attachment": "e⁻ + CF3CH2CH3 → CF3⁻ + C2H5", "eV": {"ωB97M-V": 2.53, "PBE0-D3(BJ)": 2.62, "r²SCAN-D4": 2.42, "B2GP-PLYP-D3(BJ)": 2.55, "CCSD(T)": 2.58}, "agreement": "They agree on its sign, and span 0.20 eV (8% of ωB97M-V's).", "of_which_eV": {"zero-point": -0.34, "spin–orbit": 0.0}}, {"dissociative attachment": "e⁻ + CF3CH2CH3 → CF3 + C2H5⁻", "eV": {"ωB97M-V": 4.61, "PBE0-D3(BJ)": 4.51, "r²SCAN-D4": 4.37, "B2GP-PLYP-D3(BJ)": 4.55, "CCSD(T)": 4.57}, "agreement": "They agree on its sign, and span 0.24 eV (5% of ωB97M-V's).", "of_which_eV": {"zero-point": -0.31, "spin–orbit": 0.0}}, {"ion pair": "e⁻ + CF3CH2CH3 → CF3⁻ + C2H5⁺ + e⁻", "eV": {"ωB97M-V": 10.53, "PBE0-D3(BJ)": 10.79, "r²SCAN-D4": 10.71, "B2GP-PLYP-D3(BJ)": 10.64, "CCSD(T)": 10.67}, "agreement": "They agree on its sign, and span 0.26 eV (2% of ωB97M-V's).", "of_which_eV": {"zero-point": -0.31, "spin–orbit": 0.0}}]}, {"parts": [{"species": "CF3CH2CH2", "spins": {"CF3CH2CH2": "doublet", "CF3CH2CH2⁺": "singlet", "CF3CH2CH2⁻": "singlet"}, "in_ωB97M-V_eV": {"adiabatic ionisation energy": 8.67, "adiabatic electron affinity": 0.59}}, {"species": "H", "name": "hydrogen atom", "spins": {"H": "doublet", "H⁺": "singlet", "H⁻": "singlet"}, "in_ωB97M-V_eV": {"adiabatic ionisation energy": 13.45, "adiabatic electron affinity": 0.76}}], "thresholds": [{"bond dissociation energy at 0 K": "CF3CH2CH3 → CF3CH2CH2 + H", "eV": {"ωB97M-V": 4.35, "PBE0-D3(BJ)": 4.2, "r²SCAN-D4": 4.13, "B2GP-PLYP-D3(BJ)": 4.27, "CCSD(T)": 4.35}, "agreement": "They agree on its sign, and span 0.22 eV (5% of ωB97M-V's).", "of_which_eV": {"zero-point": -0.41, "spin–orbit": 0.0}}, {"dissociative ionisation": "e⁻ + CF3CH2CH3 → CF3CH2CH2⁺ + H + 2 e⁻", "eV": {"ωB97M-V": 13.03, "PBE0-D3(BJ)": 13.0, "r²SCAN-D4": 13.03, "B2GP-PLYP-D3(BJ)": 13.06, "CCSD(T)": 13.15}, "agreement": "They agree on its sign, and span 0.15 eV (1% of ωB97M-V's).", "of_which_eV": {"zero-point": -0.41, "spin–orbit": 0.0}, "dissociation_energy_of_CF3CH2CH3⁺_into_these_in_ωB97M-V_eV": 1.52}, {"dissociative ionisation": "e⁻ + CF3CH2CH3 → CF3CH2CH2 + H⁺ + 2 e⁻", "eV": {"ωB97M-V": 17.81, "PBE0-D3(BJ)": 17.84, "r²SCAN-D4": 17.73, "B2GP-PLYP-D3(BJ)": 17.84, "CCSD(T)": 17.95}, "agreement": "They agree on its sign, and span 0.22 eV (1% of ωB97M-V's).", "of_which_eV": {"zero-point": -0.41, "spin–orbit": 0.0}, "dissociation_energy_of_CF3CH2CH3⁺_into_these_in_ωB97M-V_eV": 6.3}, {"dissociative attachment": "e⁻ + CF3CH2CH3 → CF3CH2CH2⁻ + H", "eV": {"ωB97M-V": 3.76, "PBE0-D3(BJ)": 3.78, "r²SCAN-D4": 3.74, "B2GP-PLYP-D3(BJ)": 3.78, "CCSD(T)": 3.78}, "agreement": "They agree on its sign, and span 0.04 eV (1% of ωB97M-V's).", "of_which_eV": {"zero-point": -0.45, "spin–orbit": 0.0}}, {"dissociative attachment": "e⁻ + CF3CH2CH3 → CF3CH2CH2 + H⁻", "eV": {"ωB97M-V": 3.59, "PBE0-D3(BJ)": 3.62, "r²SCAN-D4": 3.45, "B2GP-PLYP-D3(BJ)": 3.76, "CCSD(T)": 3.63}, "agreement": "They agree on its sign, and span 0.31 eV (9% of ωB97M-V's).", "of_which_eV": {"zero-point": -0.41, "spin–orbit": 0.0}}, {"ion pair": "e⁻ + CF3CH2CH3 → CF3CH2CH2⁺ + H⁻ + e⁻", "eV": {"ωB97M-V": 12.27, "PBE0-D3(BJ)": 12.42, "r²SCAN-D4": 12.36, "B2GP-PLYP-D3(BJ)": 12.55, "CCSD(T)": 12.43}, "agreement": "They agree on its sign, and span 0.28 eV (2% of ωB97M-V's).", "of_which_eV": {"zero-point": -0.41, "spin–orbit": 0.0}}]}], "notes": ["Some or all of the channels that give an ion of CH3CH2CF2 are missing here, and they may need much less than those given."]}, "structures": [{"species": "CF3CH2CH3", "spin": "singlet", "starts_relaxed": {"by the learned potential": 16, "by DFT": 1}, "in_ωB97X-D3(BJ)": {"parts": [{"part": "CH3", "count": 1, "distances_Å": {"C–H": [1.091, 1.091, 1.091]}, "Hirshfeld_charge_e": 0.03}, {"part": "CH2", "count": 1, "distances_Å": {"C–C": 1.525, "C–H": [1.092, 1.092]}, "Hirshfeld_charge_e": 0.02}, {"part": "C", "count": 1, "distances_Å": {"C–C": 1.51}, "Hirshfeld_charge_e": 0.2}, {"part": "F", "count": 3, "distances_Å": {"C–F": 1.349}, "Hirshfeld_charge_e": -0.09}], "zero_point_energy_eV": 2.222, "atoms_Å": "C 0.000 0.000 0.000; C 1.209 -0.546 0.753; C 2.510 0.059 0.284; F 2.535 1.397 0.446; F 2.738 -0.182 -1.023; F 3.559 -0.441 0.966; H -0.913 -0.466 0.373; H -0.090 1.080 0.133; H 0.076 -0.209 -1.068; H 1.135 -0.341 1.824; H 1.301 -1.627 0.627"}}, {"species": "CF3CH2CH3⁺", "spin": "doublet", "⟨S²⟩_in_ωB97M-V": 0.75, "starts_relaxed": {"by the learned potential": 46, "by DFT": 2}, "in_ωB97X-D3(BJ)": {"parts": [{"part": "CH3", "count": 1, "distances_Å": {"C–H": [1.09, 1.09, 1.114]}, "Hirshfeld_charge_e": 0.24, "Hirshfeld_spin": 0.14}, {"part": "CH2", "count": 1, "distances_Å": {"C–C": 1.463, "C–H": [1.091, 1.091]}, "Hirshfeld_charge_e": 0.27, "Hirshfeld_spin": 0.34}, {"part": "C", "count": 1, "distances_Å": {"C–C": 1.963}, "Hirshfeld_charge_e": 0.35, "Hirshfeld_spin": 0.25}, {"part": "F", "count": 3, "distances_Å": {"C–F": 1.286}, "Hirshfeld_charge_e": 0.04, "Hirshfeld_spin": 0.09}], "zero_point_energy_eV": 2.114, "atoms_Å": "C 0.000 0.000 0.000; C 1.041 -0.626 0.816; C 2.755 0.135 0.235; F 2.619 1.393 0.463; F 2.821 -0.188 -1.008; F 3.596 -0.468 0.999; H -0.922 -0.486 0.393; H -0.126 1.069 0.174; H 0.046 -0.253 -1.059; H 1.153 -0.313 1.855; H 1.325 -1.658 0.604"}}], "run_times": ["search over shapes, conformers and spins, with the learned potential OrbMol-v2, 5 runs (7 to 11 atoms): 11 to 21 s each on 4 vCPUs (AMD EPYC, Intel Xeon).", "ωB97X-D3(BJ) relaxations of a neutral species, with its vibrations, and its single points in four functionals and with spin–orbit coupling, and its ions at that structure, its Hartree–Fock orbitals and its dipole in small fields, in PySCF, 9 runs (1 to 11 atoms): 6 to 712 s each on 4 vCPUs (AMD EPYC).", "CCSD(T) in a quadruple-zeta basis, in PySCF, 15 runs (10 to 11 atoms): 88 to 1,105 s each on 16 vCPUs (AMD EPYC, Intel Xeon).", "search over the ions' shapes, conformers and spins, with the learned potential OrbMol-v2, 7 runs (4 to 11 atoms): 17 to 133 s each on 4 vCPUs (AMD EPYC, Intel Xeon).", "ωB97X-D3(BJ) relaxations of a cation, with its vibrations, and its single points in four functionals and with spin–orbit coupling, in PySCF, 9 runs (1 to 11 atoms): 4 to 679 s each on 4 vCPUs (AMD EPYC, Intel Xeon).", "ωB97X-D3(BJ) relaxations of an anion, in PySCF (11 atoms): 302 s on 4 vCPUs (AMD EPYC).", "CCSD(T) in a quadruple-zeta basis, in PySCF, 10 runs (4 to 10 atoms): 17 to 345 s each on 8 vCPUs (AMD EPYC, Intel Xeon).", "ωB97X-D3(BJ) relaxations of an anion, with its vibrations, and its single points in four functionals and with spin–orbit coupling, in PySCF, 8 runs (1 to 10 atoms): 4 to 705 s each on 4 vCPUs (AMD EPYC, Intel Xeon).", "CCSD(T) in a quadruple-zeta basis, in PySCF, 12 runs (1 to 7 atoms): 4 to 39 s each on 4 vCPUs (AMD EPYC).", "ωB97X-D3(BJ) relaxations of a neutral species, with its vibrations, and its single points in four functionals and with spin–orbit coupling, in PySCF (10 atoms): 420 s on 4 vCPUs (AMD EPYC)."]}